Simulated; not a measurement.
{"formula": "MnAl5", "space_group": "P6_322", "property": "relaxed structure and formation energy", "method": {"name": "r²SCAN", "program": "dft", "known_error": "On magnetic metals in our tests, it missed measured formation enthalpies by 0.08 eV per atom and volumes by 2% on average. Its competing phases and elements may have used any of our builds. Put on one zero, their energies agreed within 0.13 meV per atom in nine of ten, but about one magnetic run in fifty ended in another state."}, "notes": ["A learned potential took the relaxation's first steps, and DFT finished it. No distortion of lower symmetry was looked for, except any that an order of spins or orbitals brings, so the crystal may be unstable against one.", "The hull is built from a list of measured and predicted phases of these elements, in the same method. Most of those were relaxed by a learned potential and then loosely by DFT, which in a few left the potential's cell as it was.", "In our tests the cohesive energies of 22 transition metals missed by 0.4 eV per atom on average, and a compound carries its elements' errors in proportion.", "The states at the Fermi level are averaged over about 0.1 eV.", "A label such as Al1 counts that element's sites, in the structure's order.", "The formation energy is relative to antiferromagnetic δ-Mn (lower in r²SCAN than its usual form) and fcc Al.", "Our list of phases has no other structure of this formula, so none was compared.", "r²SCAN can give a metal moments that are too large, or that the real one lacks, and can choose the wrong order."], "caution": "Some of these results are doubtful; see the notes after them.", "values": {"formation_energy_eV_per_atom": -0.112, "energy_above_hull_meV_per_atom": 43, "cohesive_energy_eV_per_atom": 3.64, "band_gap_eV": 0.0, "states_at_fermi_level_per_eV_per_atom": 0.39, "unenhanced_sommerfeld_coefficient_mJ_per_K2_per_mol_of_atoms": 0.91, "density_g_per_cm3": 3.52, "volume_Å3_per_atom": 14.93, "magnetic_order": "antiferromagnetic", "kind_of_order_is_decided_in_this_method": true, "net_moment_μB_per_formula_unit": 0.0, "dimensions_of_bonding": 3, "is_polar": false, "nearest_neighbours_Å": {"Al–Al": 2.74, "Mn–Al": 2.74}, "neighbours": {"Mn": "12 Al (6 at 2.74 and 6 at 2.78 Å) [cuboctahedron]", "Al1": "9 Al (6 at 2.77 and 3 at 2.78 Å) and 3 Mn at 2.78 Å [cuboctahedron]", "Al2": "9 Al (6 at 2.74 and 3 at 2.78 Å) and 3 Mn at 2.78 Å [cuboctahedron]", "Al3": "2 Mn at 2.74 Å and 10 Al at 2.74 to 2.84 Å [anticuboctahedron]"}, "lowest_mixture_of_other_formulas": [{"formula": "Mn3Al10", "space_group": "P6_3/mmc", "share_of_atoms": 0.722, "formation_energy_eV_per_atom": -0.214, "structure_is_from": "the Materials Project"}, {"formula": "Al", "share_of_atoms": 0.278}], "energy_above_that_mixture_meV_per_atom": 43}, "structure": {"cell": {"a": 4.81, "c": 8.942}, "sites": [["Mn", "2c", "1/3", "2/3", 0.25], ["Al", "2b", 0, 0, 0.25], ["Al", "2d", "1/3", "2/3", 0.75], ["Al", "6g", 0.6592, 0, 0]], "relaxed_in": "r²SCAN", "before_relaxation": {"source": "a calculated one from the Open Quantum Materials Database", "space_group": "P6_322", "cell": {"a": 4.793, "c": 8.714}, "sites": [["Mn", "2c", "1/3", "2/3", 0.25], ["Al", "2b", 0, 0, 0.25], ["Al", "2d", "1/3", "2/3", 0.75], ["Al", "6g", 0.6533, 0, 0]]}}, "notes_on_the_results": {"notes": ["In its magnetic order, a distortion strains the crystal by up to 0.8% and shifts atoms by up to 0.01 Å, which is averaged out in the structure that is given."]}, "run_times": {"relaxation_and_ground_state": ["The learned potential PET-OMat, first guess at the structure, which DFT may not use (12 atoms): 11 s on 4 vCPUs (AMD EPYC).", "r²SCAN single point, 8 runs (12 atoms): from 9 s (320 k-points, light settings) to 21 s (384 k-points, spin-polarised, light settings) on 4 vCPUs (AMD EPYC), summing to 2.1 min.", "r²SCAN single point, 13 runs (spin-polarised): from 8 s (12 atoms, 320 k-points, light settings) to 27 s (24 atoms, 324 k-points) on 16 vCPUs (AMD EPYC), summing to 3.5 min.", "r²SCAN relaxation, 3 runs (spin-polarised): from 13 s (12 atoms, 320 k-points, 6 steps) to 22 s (24 atoms, 108 k-points, 5 steps) on 16 vCPUs (AMD EPYC), summing to 54 s.", "r²SCAN single point with band energies (24 atoms, 324 k-points, bands at 137 k-points, spin-polarised): 59 s on 16 vCPUs (AMD EPYC).", "Together these used 96 vCPU-minutes."]}}